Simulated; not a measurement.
{"material": "amorphous In₅₀Hf₂₈Ga₂₂ oxide", "family": "amorphous oxide semiconductors", "design": {"base": "In", "second": "Hf", "second_percent": 28, "third": "Ga", "third_percent": 22, "fourth": null, "fourth_percent": 0}, "nominal_atomic_percent": {"Ga": 8.33, "Hf": 10.61, "In": 18.94, "O": 62.12}, "method": "One cell of this glass, which learned potentials quenched from the melt and DFT then relaxed. One cell's values scatter about the glass's. Springs kept the hot anions from pairing. So fast a quench leaves more disorder than a real glass has, and the composition may really crystallise or unmix. VASP then calculated the cells in r²SCAN+rVV10 at one k-point, without spin. A cell counts as relaxed if no force is over 0.15 eV/Å. A learned potential proposes how the ions follow a strain or a field, and directions in which it slides are pinned. That can leave one cell's modulus a fifth too high. The moduli are Voigt's averages, an upper bound. Neighbours are counted within 1.32 times the cation's usual distance to its three nearest anions, and their means are over the cations. The mean bond length averages each kind of bond's median. The formation energy is from the elements' crystals and molecules, whose runs had their own cutoff and k-meshes, with no correction. The electrons' responses are plain r²SCAN's. The spectrum is of independent electrons on a finer mesh, with the empty bands raised by HSE06's shift. Tauc's line is fitted where α is 30,000 to 200,000 per cm, and no gap is given where it ends well below the cells' lowest transitions. The index is at 633 nm, from ε∞ in a finite field, with that spectrum's dispersion.", "check_against_measurements": {"summary": "Against measurements on dense films and bulk glasses of oxides and oxynitrides, this method's mean error, and its root-mean-square error in a change, were: density 1% low and 5% (45 cases); Young's modulus 18% low and 21% (29 cases); index 1% high and 3% (34 cases); dielectric constant κ 3% low and 37% (76 cases); Tauc gap 13% low and 23% (31 cases, and 1 with no value). Over amorphous materials of all sorts, they were 1% high and 2% for 50 bond lengths, and 1% high and 13% for 53 coordination numbers. No formation energy or thermal conductivity was compared.", "properties": {"density": {"bar": "met", "least_change_taken_as_resolved": "12%"}, "Young's modulus": {"bar": "missed, with an error in a change of 21% (23% among films), against a bar of 11% and 64% for predicting no change", "least_change_taken_as_resolved": "26%"}, "refractive index": {"bar": "missed, with an error in a change of 4.1% among films, against a bar of 3.5% and 19% for predicting no change", "least_change_taken_as_resolved": "7%"}, "dielectric constant κ": {"bar": "missed, with an error in a change of 37% (45% among films), against a bar of 15% and 90% for predicting no change", "least_change_taken_as_resolved": "57%"}, "mean bond length": {"bar": "missed, with an error in a change of 2.7% among films, against a bar of 2% and 22% for predicting no change", "least_change_taken_as_resolved": "4%"}, "mean coordination number": {"bar": "missed, with an error in a change of 13% (15% among films), against a bar of 10% and 69% for predicting no change", "least_change_taken_as_resolved": "17%"}}}, "atoms_in_the_cell": {"Ga": 9, "Hf": 10, "In": 19, "O": 62}, "density_g_per_cm3": 7.178, "youngs_modulus_gpa": 107.54, "mean_coordination": 5.316, "mean_bond_length_angstrom": 2.071, "formation_energy_ev_per_atom": -2.374, "static_dielectric_constant": 16.187, "refractive_index": 2.046, "bulk_modulus_gpa": 93.934, "shear_modulus_gpa": 41.071, "electronic_dielectric_constant": 4.022, "hse06_gap_between_levels_at_gamma_ev": 3.039, "failures": [], "structure_from_the_learned_potential": {"cubic_cell_side_angstrom": 10.918, "positions_angstrom": {"Ga": [[5.957, 10.816, 9.687], [9.918, 7.52, 7.346], [5.526, 9.966, 3.658], [0.397, 5.901, 9.694], [7.254, 1.136, 1.801], [10.916, 1.64, 2.918], [3.732, 8.667, 9.464], [7.919, 6.696, 9.147], [8.738, 9.766, 2.699]], "Hf": [[4.315, 10.035, 6.571], [4.06, 0.225, 1.201], [5.895, 7.766, 1.007], [8.947, 6.661, 1.494], [8.017, 4.154, 6.983], [2.313, 10.172, 3.532], [7.799, 6.882, 4.41], [1.856, 2.77, 0.146], [8.738, 9.837, 10.486], [3.797, 2.141, 7.805]], "In": [[2.001, 7.178, 7.051], [9.565, 3.131, 10.609], [0.669, 2.806, 7.92], [5.075, 5.588, 6.783], [8.399, 3.734, 2.732], [7.376, 9.184, 6.977], [0.775, 5.259, 1.93], [1.076, 10.343, 8.522], [10.409, 10.788, 5.445], [10.626, 4.688, 5.004], [8.863, 1.274, 7.893], [0.173, 7.892, 4.208], [2.584, 2.907, 4.575], [6.062, 2.276, 5.032], [4.127, 7.069, 4.079], [4.417, 4.193, 2.018], [3.74, 5.383, 9.92], [0.875, 8.896, 0.682], [6.385, 2.931, 10.195]], "O": [[2.497, 4.64, 0.787], [4.41, 3.472, 3.916], [4.629, 6.336, 2.249], [4.587, 7.256, 10.315], [10.11, 0.062, 3.399], [3.681, 9.071, 4.692], [4.26, 10.234, 10.301], [1.983, 8.839, 9.837], [0.458, 8.571, 7.548], [6.728, 9.224, 10.827], [8.399, 7.503, 6.337], [2.013, 6.089, 8.846], [4.281, 4.22, 8.283], [10.007, 2.991, 3.778], [0.234, 6.593, 5.926], [5.73, 9.866, 8.031], [0.238, 6.745, 0.426], [8.691, 0.131, 1.185], [1.552, 1.223, 3.897], [8.53, 5.131, 5.2], [8.061, 3.415, 8.982], [2.968, 0.137, 7.697], [6.873, 2.41, 3.169], [2.333, 2.154, 9.259], [7.669, 5.598, 2.752], [5.371, 1.63, 8.954], [2.318, 3.034, 6.597], [0.508, 4.066, 9.911], [3.428, 2.164, 1.176], [9.719, 4.7, 1.168], [6.887, 5.772, 7.978], [6.031, 9.745, 5.421], [8.878, 10.48, 6.718], [1.111, 9.567, 5.066], [1.468, 4.514, 3.761], [9.756, 6.166, 8.68], [9.129, 8.627, 4.171], [9.596, 8.639, 1.288], [5.874, 1.016, 0.57], [7.123, 10.672, 3.117], [4.602, 1.233, 6.096], [10.145, 3.841, 6.867], [0.284, 2.265, 1.222], [5.958, 6.848, 5.112], [4.153, 0.325, 3.287], [3.681, 8.33, 7.604], [7.377, 7.914, 2.453], [7.866, 2.231, 6.345], [10.673, 10.058, 10.135], [10.272, 6.267, 3.188], [7.788, 0.335, 9.419], [7.871, 2.76, 0.843], [8.467, 8.44, 8.795], [10.319, 1.768, 9.291], [0.247, 0.842, 7.101], [5.23, 4.379, 0.151], [2.129, 10.548, 1.497], [7.566, 6.582, 0.019], [6.142, 3.991, 6.164], [1.572, 8.335, 2.7], [3.315, 6.149, 5.765], [4.846, 9.162, 2.056]]}}, "structure_relaxed_by_dft": {"cubic_cell_side_angstrom": 10.892, "positions_angstrom": {"Ga": [[5.949, 10.784, 9.678], [9.9, 7.478, 7.328], [5.529, 9.961, 3.661], [0.408, 5.892, 9.666], [7.243, 1.16, 1.807], [10.879, 1.617, 2.898], [3.734, 8.647, 9.436], [7.887, 6.674, 9.125], [8.704, 9.724, 2.699]], "Hf": [[4.305, 9.996, 6.559], [4.065, 0.231, 1.207], [5.896, 7.724, 1.013], [8.965, 6.65, 1.469], [7.969, 4.15, 6.971], [2.291, 10.162, 3.535], [7.772, 6.877, 4.389], [1.863, 2.761, 0.138], [8.719, 9.828, 10.459], [3.79, 2.15, 7.781]], "In": [[1.989, 7.18, 7.017], [9.557, 3.125, 10.59], [0.663, 2.806, 7.891], [5.024, 5.586, 6.745], [8.354, 3.762, 2.758], [7.355, 9.125, 6.97], [0.791, 5.255, 1.921], [1.07, 10.343, 8.505], [10.363, 10.715, 5.43], [10.578, 4.655, 4.989], [8.859, 1.269, 7.856], [0.181, 7.853, 4.209], [2.581, 2.903, 4.559], [6.038, 2.26, 5.019], [4.083, 7.077, 4.038], [4.46, 4.166, 2.011], [3.735, 5.379, 9.906], [0.888, 8.882, 0.682], [6.386, 2.915, 10.164]], "O": [[2.516, 4.633, 0.796], [4.395, 3.513, 3.926], [4.648, 6.337, 2.223], [4.611, 7.244, 10.295], [10.156, 10.884, 3.365], [3.677, 9.072, 4.69], [4.231, 10.218, 10.287], [1.976, 8.797, 9.808], [0.448, 8.564, 7.527], [6.715, 9.21, 10.805], [8.358, 7.418, 6.336], [2.022, 6.086, 8.812], [4.238, 4.209, 8.261], [9.948, 2.945, 3.776], [0.214, 6.551, 5.924], [5.718, 9.834, 8.023], [0.233, 6.738, 0.43], [8.672, 0.138, 1.192], [1.554, 1.222, 3.886], [8.464, 5.071, 5.126], [8.05, 3.431, 8.959], [2.955, 0.116, 7.677], [6.79, 2.461, 3.138], [2.331, 2.105, 9.234], [7.614, 5.625, 2.695], [5.354, 1.623, 8.927], [2.303, 3.041, 6.577], [0.545, 4.058, 9.899], [3.439, 2.177, 1.182], [9.71, 4.688, 1.173], [6.837, 5.758, 7.955], [6.033, 9.704, 5.418], [8.844, 10.431, 6.713], [1.121, 9.521, 5.077], [1.434, 4.482, 3.742], [9.722, 6.131, 8.676], [9.115, 8.618, 4.216], [9.6, 8.625, 1.277], [5.864, 1.022, 0.567], [7.128, 10.705, 3.159], [4.571, 1.213, 6.074], [10.091, 3.842, 6.861], [0.293, 2.261, 1.212], [5.917, 6.824, 5.071], [4.138, 0.337, 3.285], [3.708, 8.267, 7.576], [7.418, 7.95, 2.456], [7.836, 2.225, 6.322], [10.656, 10.059, 10.112], [10.216, 6.254, 3.188], [7.781, 0.366, 9.404], [7.863, 2.77, 0.845], [8.457, 8.422, 8.785], [10.306, 1.768, 9.27], [0.231, 0.852, 7.051], [5.242, 4.379, 0.14], [2.125, 10.519, 1.5], [7.548, 6.574, 0.03], [6.084, 3.957, 6.188], [1.607, 8.284, 2.71], [3.266, 6.138, 5.709], [4.871, 9.155, 2.051]]}}, "run_times": ["melt and quench on the learned potential PET-MAD-S 1.6 (with VASP's single points, to correct its pressure), 6 runs (98 to 103 atoms): 2,809 to 4,683 s each on 16 vCPUs (AMD EPYC, Intel Xeon).", "r²SCAN+rVV10 relaxation in VASP, 6 runs (98 to 103 atoms): 767 to 9,042 s each on 16 vCPUs (AMD EPYC, Intel Xeon).", "r²SCAN response to a field in VASP, 4 runs (98 to 103 atoms): 1,336 to 3,110 s each on 16 vCPUs (AMD EPYC, Intel Xeon).", "r²SCAN+rVV10 force constants in VASP, 4 runs (98 to 103 atoms): 1,822 to 1,967 s each on 16 vCPUs (AMD EPYC, Intel Xeon).", "r²SCAN+rVV10 elastic constants in VASP, 6 runs (98 to 103 atoms): 2,915 to 9,835 s each on 16 vCPUs (AMD EPYC).", "HSE06 levels in VASP, 4 runs (98 to 103 atoms): 222 to 348 s each on 16 vCPUs (AMD EPYC).", "r²SCAN optical spectrum in VASP, 4 runs (98 to 103 atoms): 1,993 to 2,462 s each on 16 vCPUs (AMD EPYC)."]}